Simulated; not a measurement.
{"formula": "NdAsO4", "space_group": "P2_1/c", "property": "large polarons", "method": {"name": "r²SCAN, by Fröhlich's model and Feynman's solution of it, from the band masses, the Born charges and the vibrations at Γ", "program": "our DFT code", "known_error": "In our tests on six simple semiconductors and halides, the electrons' coupling lay within 20% of the value that follows from measurements in five (listed by Devreese, arXiv:cond-mat/0004497) and was half of it in CuCl (whose measured phonon we took from memory), and holes, edges of d or f bands and compounds of Pb, Bi or Po weren't tested; none of those tests used our PAW files with 4f in the core."}, "notes": ["Spin–orbit coupling is left out. Where an edge is made of the levels of As, other than s levels, it can change that carrier's mass severalfold, and the other values change with the mass.", "With 4f held in the core, the band edges are those of the other electrons, and the real crystal may have a 4f level between them.", "Masses are in electron masses, at the polar phonons' energy from each band edge, and α is the Fröhlich coupling. The model leaves out short-range forces, which can trap a carrier whatever its α.", "Here k is in the reciprocal vectors of the cell that is given.", "The remaining notes are on the crystal's structure and ground state.", "A real form can lie above another if it is made at high pressure or temperature. DFT can also misrank two forms, as r²SCAN puts rutile above anatase, and hcp Co above bcc.", "Nd is calculated as trivalent, with its 4f electrons held in the core, so their moment and levels are left out. Its PAW file is pslibrary's, regenerated with an added f projector that was set by agreement with VASP.", "The gap in r²SCAN is usually too narrow, but the 4f levels that are left out, above all Pr's and Tb's, can really lie inside a wide gap, and make the real one narrower still."], "values": {"electron_frohlich_coupling": 2.29, "electron_polaron_binding_meV": 124, "electron_polaron_mass_m_e": 0.77, "hole_frohlich_coupling": 7.52, "hole_polaron_binding_meV": null, "hole_polaron_mass_m_e": null, "mean_longitudinal_polar_phonon_meV": 52}, "structure": {"cell": {"a": 6.692, "b": 7.127, "c": 8.307, "beta": 126.28}, "sites": [["Nd", "4e", 0.1849, 0.1519, 0.2811], ["As", "4e", 0.3106, 0.6619, 0.1975], ["O", "4e", 0.1075, 0.6573, 0.6084], ["O", "4e", 0.1731, 0.0038, 0.7463], ["O", "4e", 0.3483, 0.6064, 0.0191], ["O", "4e", 0.3931, 0.212, 0.1154]], "relaxed_in": "r²SCAN", "starting_structure": "a calculated one from the Materials Project"}, "ground_state": {"method": "r²SCAN", "program": "our DFT code", "energy_above_hull_meV_per_atom": 9, "magnetic_order_without_4f_moments": "none"}, "notes_on_the_results": {"notes": ["ε∞ is 3.57 and ε₀ is 12.0, and 1/ε∞ − 1/ε₀, as a mean over directions, is 0.196. The longitudinal polar modes that screen most lie between 27 and 112 meV. One mean stands for them only roughly.", "Electrons, at Γ: the conductivity mass is 0.49, and α uses ⟨√m⟩² = 0.48. Summed over the polar modes, α is 2.29, and with a mean phonon of 52 meV the length √(ħ/2mω) is 12.3 Å. The polaron is bound by 124 meV, and its mass is 0.77.", "Holes, at the zone-boundary point k = (0.5, 0, 0): the conductivity mass is 5.2, and α uses ⟨√m⟩² = 5.1. Summed over the polar modes, α is 7.52, and with a mean phonon of 52 meV the length √(ħ/2mω) is 3.8 Å. The polaron is bound by 465 meV, and its mass is 180. With the band's anisotropy, the coupling adds to the polaron's mass, to first order, as α = 9.98 would in a round band. By direction and band, the masses run from about 1.6 to 13 or more, so one mass stands for them only roughly. The polaron's binding and mass count as no value, since so strongly coupled a carrier may well trap itself and hop, which a large polaron's model doesn't describe. Many carriers would lie further from the edge than the band was followed, so the conductivity mass and the polaron's mass are rough.", "Each band within 0.12 eV of an edge is calculated out to 0.4 Å⁻¹ from it, and interpolated smoothly between the calculated directions. The conductivity mass is from the carriers' mean squared speed in those bands, by Boltzmann's weights. Their kT is set to two fifths of the phonons' energy, so that a parabolic band's current would be carried at that energy.", "For the coupling and the range of masses, a band is taken as a parabola in each direction, which understates α and the polaron's mass where it flattens further out. Where it doesn't reach the phonons' energy, the parabola is fitted where it comes nearest to that, and is rough. In the coupling, a split-off band counts by its Boltzmann factor at 300 K, or is left out if it's over 0.04 eV away and flat in some direction. A polaron's mass is the conductivity mass times the factor that Feynman's whole solution gives for the ellipsoid that best fits its band.", "The remaining notes are on the crystal's structure and ground state.", "The crystal lies 9 meV per atom above another structure of this formula, one from the Materials Project in space group I4_1/a."]}, "run_times": {"this_property": ["Our DFT code, r²SCAN DFPT Γ-point phonons, permittivity and Born charges with their ground state (24 atoms, 36 k-points, 4×4×4 k-mesh for the field's response in a reduced basis): 34 min on 4 vCPUs (AMD EPYC 9R45).", "Our DFT code, r²SCAN single point with band energies, 2 runs (24 atoms, 36 k-points, bands at 105 k-points): 23 to 26 s each on 16 vCPUs (Intel Xeon).", "Together these used 2.5 vCPU-hours."]}}